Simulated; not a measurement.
{"formula": "Cs5H3I2", "space_group": "C2/m", "property": "band gap", "method": {"name": "HSE06, without phonons or spin–orbit coupling, but for the values that name the coupling", "program": "dft", "known_error": "In our tests on 150 semiconductors to which it gave 1 to 4 eV, HSE06 missed the measured gap by 0.3 eV on average, and was up to about 1 eV too narrow in ionic ones."}, "notes": ["The change that spin–orbit coupling makes to the gap is from HSE06 made self-consistent with it.", "Coordinates of k are in the reciprocal axes of the conventional cell."], "values": {"band_gap_eV": 3.8, "gap_type": "direct", "valence_top_at": "zone-boundary point k = (0.5, 0.5, 0)", "conduction_bottom_at": "zone-boundary point k = (0.5, 0.5, 0)", "least_direct_gap_eV": 3.8, "band_gap_with_spin_orbit_eV": 3.79, "least_direct_gap_with_spin_orbit_eV": 3.79}, "structure": {"cell": {"a": 16.817, "b": 4.979, "c": 11.987, "beta": 124.36}, "sites": [["Cs", "2a", 0, 0, 0], ["Cs", "4i", 0.0729, 0, 0.4072], ["Cs", "4i", 0.3109, 0, 0.1783], ["H", "2d", 0, 0.5, 0.5], ["H", "4i", 0.1168, 0, 0.878], ["I", "4i", 0.3256, 0, 0.7306]], "relaxed_in": "r²SCAN+rVV10", "starting_structure": "a calculated one from the Alexandria database"}, "ground_state": {"method": "r²SCAN+rVV10", "program": "dft", "energy_above_hull_meV_per_atom": 35, "band_gap_eV": 3.08, "band_gap_with_spin_orbit_eV": 3.08, "magnetic_order": "none"}, "run_times": {"this_property": ["HSE06 single point with band energies, 2 runs (10 atoms): 14 s (16 k-points, bands at 1 k-point) and 20 s (24 k-points, bands at 4 k-points) on 16 vCPUs (Intel Xeon).", "HSE06+SOC single point with band energies (10 atoms, 16 k-points, bands at 1 k-point): 1.9 min on 16 vCPUs (Intel Xeon).", "Together these used 39 vCPU-minutes."]}}